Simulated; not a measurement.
{"property": "hyperfine couplings of a paramagnetic defect, as ESR and ENDOR would see them", "host": "germanium", "formula": "Ge", "defect": "Sb on a site of Ge next to a vacancy of Ge", "symbol": "Sb_Ge–v_Ge", "charge": 0, "spin_S": "1/2", "method": "Every coupling is calculated by DFT, and not measured, in the plane-wave PAW program VASP 6.6.1 (a patched build), with the tensors as in Szász, Hornos, Marsman and Gali (Phys. Rev. B 88, 075202). Each is under its method's name: the screened hybrid HSE06; DD-PBE0, an unscreened hybrid with a share of 1/ε∞ = 0.065 of exact exchange (with ε∞ from HSE06 in our DFT code); the meta-GGA r²SCAN; or the GGA PBEsol. With less exact exchange a trapped carrier tends to spread further. The cell has 216 sites, on the measured lattice (at 298 K, doi:10.1107/S0021889875010965), with one mean-value k-point, a cutoff of 400 eV and the PAW files Ge_GW and Sb_d_GW. The starting structure and the spin came from an earlier search over sites, shapes and spins, in r²SCAN and HSE06 in our DFT code. HSE06 relaxed it at that spin, aiming at forces under 0.05 eV/Å. Each method was then made self-consistent at that one structure and spin, from HSE06's orbitals. To show the one k-point's error, which is probably smaller in the hybrids, PBEsol was also run on a 2×2×2 Monkhorst–Pack mesh. It leaves out the frozen core's polarisation at Ge and Sb. No quadrupole coupling is given for Ge, as the field gradient there depends too much on the PAW file or on spin–orbit coupling. The calculation is scalar-relativistic, with no spin–orbit coupling, and so has no g shift and no orbital term. It has no vibrations either. Nuclear spins, moments and abundances are from EasySpin's table, after Stone (IAEA INDC(NDS)-0658 and 0650).", "lab_check": "For nuclei other than transition-metal guests' own, the method passed its check against 73 measured couplings of 45 centres: HSE06's median error in a coupling's size was 7%, with 65 within 30%. DD-PBE0's was 7%, r²SCAN's 10% and PBEsol's 19%. HSE06's median error in 16 measured quadrupole couplings' sizes was 8%, and 58 of 71 centres had the point group of their source's model. Signs weren't checked, and many of the measured values were read from abstracts or from others' tables. Another 8 measured centres have no finished calculation.", "known_error": "In tests in HSE06 on a few centres, the largest coupling of the atom with the most spin changed by up to 7% in a cell twice as large (5 centres, in SiC, AlN, Si₃N₄ and HfO₂), by up to 3% with a higher cutoff and finer grids (9 centres), and by under 1% when relaxed further (10). In the first two of those tests, weaker couplings changed by up to 11% and 6%. All of those were at the Γ point. For five more centres in smaller cells of InGaZnO₄, In₂O₃ and ZnO, three of them at a mean-value point, the higher cutoff and finer grids changed none by over 4%. In narrower gaps the spin reaches further, and the errors are larger: for Se⁺ in Si, in PBEsol, 512 sites on a mesh changed the nearest Si's coupling by about 20%, and a weaker one by over a factor of two. Each PAW file was tested on a few small radicals or free ions, against all-electron X2C in PySCF in the same functional, with the coupling's operator by our own code. Each isotope below has VASP's error in a for the worst test with s-like spin, and for the worst with pure p or d spin, whose a comes from polarisation alone, where there was such a test. Those errors are percentages of the all-electron HSE06 value, and a positive one lies on the side away from zero. With p or d spin, much of r²SCAN's and PBEsol's difference from HSE06 in a is this error in the core's treatment, so b and the atoms' spins compare the functionals more fairly. The field gradients weren't tested in that way. Quadrupole couplings of B, Zn, Ga, Ge and In may be somewhat off. Searching 61 defects again, with three times the random moves, found a lower state at 7 of their 183 stable charges (4%).", "definitions": "Couplings are for H = S·A·I, with the state's whole spin S, and include the sign of the isotope's magnetic moment. The isotropic part a is the contact term. The axial part b is half of the dipolar principal value of largest size, so an axial tensor has a + 2b along its axis and a − b across it. At g = 2, 28.0 MHz splits a line by 1 mT. Vzz is the electric field gradient's principal value of largest size, and η is |Vxx − Vyy|/|Vzz|. In the methods other than HSE06, b and Vzz are from the principal values whose axes lie nearest to HSE06's. An atom's spin is the net spin, in electrons, of all the space that is nearer to it than to any other atom, so a vacancy's is shared among its neighbours. The parts by angular momentum are those within its PAW sphere, which misses much of a diffuse orbital and can take in some of a neighbour's. Places are in Å from the defect's middle. They and the axes are in the Cartesian frame of the primitive cell below. A small v is a vacancy.", "notes": ["In PBEsol most of the spin has spread or moved to other atoms than HSE06's, as when the level falls in a band, so the values there aren't of the same state.", "In PBEsol on the mesh the electrons didn't converge, or VASP stopped with an error, so no values are given there."], "structure_in_HSE06": {"in_words": "One Sb lies 0.38 Å from a 4-fold site of Ge, with 3 Ge at 2.64 to 2.66 Å. A 4-fold site of Ge is empty, 2.07 Å from the Sb.", "atoms_as_element_x_y_z_spin": ["Sb -0.59 0.62 0.59 0.02", "Ge 1.74 -1.98 0.50 0.02", "Ge -0.50 -1.98 -1.75 0.02", "Ge 1.93 0.72 -1.93 0.43", "Ge -2.28 2.27 -0.58 0.00", "Ge 0.58 2.27 2.28 0.00", "Ge -2.25 -0.62 2.25 0.03"]}, "spin_on_all_atoms_by_element": {"HSE06": {"Ge": 0.98, "Sb": 0.02}, "DD-PBE0": {"Ge": 0.99, "Sb": 0.01}, "r²SCAN": {"Ge": 0.98, "Sb": 0.01}, "PBEsol": {"Ge": 0.97, "Sb": 0.03}}, "isotopes": {"¹²¹Sb": {"I": "5/2", "γ/2π_MHz/T": 10.255, "Q_barn": -0.543, "natural_abundance_percent": 57.21, "tests_on_radicals": {"with s-like spin": {"all_electron_a_in_HSE06_MHz": 2781, "VASP's_error_percent": {"HSE06": 3, "r²SCAN": -2, "PBEsol": 7}}, "with pure p spin": {"all_electron_a_in_HSE06_MHz": -213, "VASP's_error_percent": {"HSE06": 0, "r²SCAN": 128, "PBEsol": -37}}, "VASP's_error_in_b_in_HSE06_percent": 0}}, "⁷³Ge": {"I": "9/2", "γ/2π_MHz/T": -1.49, "Q_barn": -0.19, "natural_abundance_percent": 7.73, "tests_on_radicals": {"with s-like spin": {"all_electron_a_in_HSE06_MHz": -209, "VASP's_error_percent": {"HSE06": 1, "r²SCAN": -2, "PBEsol": 1}}, "with pure p spin": {"all_electron_a_in_HSE06_MHz": -60.2, "VASP's_error_percent": {"HSE06": -3, "r²SCAN": -14, "PBEsol": 0}}, "VASP's_error_in_b_in_HSE06_percent": 1}}}, "about_the_shells": "No symmetry was imposed on the runs. The approximate point group has those of the crystal's operations that keep the nearby atoms within 0.07 Å (0.2 Å in a flexible network, if its bonds match), and the main spins and their couplings within 15%, in HSE06 or on a mesh if one was run. Spins and tensors are averaged over it, since the supercell and its k-point often have less symmetry than the defect. Where they split like nuclei by more than that, the group found is too low. A shell is the nuclei of one element that lie about as far from the defect's middle and whose principal values match within about 5% of the largest, by symmetry or by chance. Its values are their mean, and its place, neighbours and axis are those of one of them. Only the defect's own atoms, those with the most spin and the most strongly coupled are given, and none that lies nearly as close to the defect's image in the next cell. The values are for one frozen structure, whose spin can be gathered on fewer atoms than ESR finds. A real centre that hops or tunnels between like distortions shows their average, and one on another of the host's sites may differ.", "approximate_point_group": "Cs", "shells": [{"nucleus": "¹²¹Sb", "count": 1, "role": "the defect's own", "place_Å": "-0.59 0.62 0.59", "from_the_nearest_atom_with_the_most_spin_Å": 3.56, "neighbours": "3 Ge at 2.64 to 2.66 Å", "spin_on_each_atom": {"HSE06": 0.017, "DD-PBE0": 0.013, "r²SCAN": 0.015, "PBEsol": 0.033}, "spin_in_its_sphere_in_HSE06": {"s": 0.007, "p": -0.001, "d": 0.003}, "isotropic_a_MHz": {"HSE06": 325, "DD-PBE0": 183, "r²SCAN": 388, "PBEsol": 282}, "axial_b_MHz": {"HSE06": -12.7, "DD-PBE0": -5.92, "r²SCAN": -15.2, "PBEsol": -10.9}, "principal_values_in_HSE06_MHz": [347, 329, 300], "axis_of_b_in_HSE06": "0.62 0.48 -0.62", "quadrupole_coupling_eQVzz/h_MHz": {"HSE06": 205, "DD-PBE0": 189, "r²SCAN": 198, "PBEsol": 135}, "η_in_HSE06": 0.24}, {"nucleus": "⁷³Ge", "count": 1, "role": "the one with the most spin in HSE06", "place_Å": "1.93 0.72 -1.93", "neighbours": "3 Ge at 2.47 Å", "spin_on_each_atom": {"HSE06": 0.433, "DD-PBE0": 0.356, "r²SCAN": 0.417, "PBEsol": 0.019}, "spin_in_its_sphere_in_HSE06": {"s": 0.05, "p": 0.192, "d": -0.001}, "isotropic_a_MHz": {"HSE06": -170, "DD-PBE0": -139, "r²SCAN": -158, "PBEsol": -5.19}, "axial_b_MHz": {"HSE06": -19.9, "DD-PBE0": -16.3, "r²SCAN": -19.8, "PBEsol": -0.71}, "principal_values_in_HSE06_MHz": [-210, -150, -150], "axis_of_b_in_HSE06": "0.58 0.58 -0.58"}, {"nucleus": "⁷³Ge", "count": 1, "place_Å": "4.82 0.79 -4.82", "from_the_nearest_atom_with_the_most_spin_Å": 4.09, "neighbours": "4 Ge at 2.45 to 2.47 Å", "spin_on_each_atom": {"HSE06": 0.038, "DD-PBE0": 0.035, "r²SCAN": 0.038, "PBEsol": 0.003}, "spin_in_its_sphere_in_HSE06": {"s": 0.005, "p": 0.018, "d": 0.001}, "isotropic_a_MHz": {"HSE06": -15.6, "DD-PBE0": -14.2, "r²SCAN": -16.1, "PBEsol": -0.34}, "axial_b_MHz": {"HSE06": -2.1, "DD-PBE0": -1.87, "r²SCAN": -2.15, "PBEsol": 0.07}, "principal_values_in_HSE06_MHz": [-19.8, -13.7, -13.3], "axis_of_b_in_HSE06": "0.56 0.61 -0.56"}, {"nucleus": "⁷³Ge", "count": 2, "place_Å": "2.01 3.62 -4.82", "from_the_nearest_atom_with_the_most_spin_Å": 4.09, "neighbours": "4 Ge at 2.45 to 2.46 Å", "spin_on_each_atom": {"HSE06": 0.037, "DD-PBE0": 0.035, "r²SCAN": 0.037, "PBEsol": 0.004}, "spin_in_its_sphere_in_HSE06": {"s": 0.004, "p": 0.018, "d": 0.001}, "isotropic_a_MHz": {"HSE06": -14.9, "DD-PBE0": -14.1, "r²SCAN": -15.3, "PBEsol": -0.81}, "axial_b_MHz": {"HSE06": -2.08, "DD-PBE0": -1.91, "r²SCAN": -2.13, "PBEsol": 0.05}, "principal_values_in_HSE06_MHz": [-19.0, -13.0, -12.6], "axis_of_b_in_HSE06": "0.60 0.57 -0.57"}, {"nucleus": "⁷³Ge", "count": 1, "place_Å": "-2.25 -0.62 2.25", "from_the_nearest_atom_with_the_most_spin_Å": 6.06, "neighbours": "3 Ge at 2.45 Å and 1 Sb at 2.66 Å", "spin_on_each_atom": {"HSE06": 0.032, "DD-PBE0": 0.026, "r²SCAN": 0.034, "PBEsol": 0.006}, "spin_in_its_sphere_in_HSE06": {"s": 0.004, "p": 0.015}, "isotropic_a_MHz": {"HSE06": -13.8, "DD-PBE0": -12.0, "r²SCAN": -15.1, "PBEsol": -0.07}, "axial_b_MHz": {"HSE06": -1.65, "DD-PBE0": -1.34, "r²SCAN": -1.79, "PBEsol": 0.21}, "principal_values_in_HSE06_MHz": [-17.1, -12.2, -12.0], "axis_of_b_in_HSE06": "0.55 0.62 -0.55"}, {"nucleus": "⁷³Ge", "count": 2, "place_Å": "0.60 -3.42 2.17", "from_the_nearest_atom_with_the_most_spin_Å": 5.98, "neighbours": "4 Ge at 2.45 to 2.49 Å", "spin_on_each_atom": {"HSE06": 0.019, "DD-PBE0": 0.021, "r²SCAN": 0.02, "PBEsol": 0.008}, "spin_in_its_sphere_in_HSE06": {"s": 0.004, "p": 0.009}, "isotropic_a_MHz": {"HSE06": -13.4, "DD-PBE0": -14.0, "r²SCAN": -14.0, "PBEsol": -1.66}, "axial_b_MHz": {"HSE06": -1.02, "DD-PBE0": -1.0, "r²SCAN": -1.01, "PBEsol": 0.12}, "principal_values_in_HSE06_MHz": [-15.4, -12.5, -12.3], "axis_of_b_in_HSE06": "0.65 0.53 -0.55"}, {"nucleus": "⁷³Ge", "count": 2, "place_Å": "1.74 -1.98 0.50", "from_the_nearest_atom_with_the_most_spin_Å": 3.64, "neighbours": "3 Ge at 2.47 to 2.57 Å", "spin_on_each_atom": {"HSE06": 0.016, "DD-PBE0": 0.02, "r²SCAN": 0.011, "PBEsol": 0.028}, "spin_in_its_sphere_in_HSE06": {"s": 0.004, "d": 0.002}, "isotropic_a_MHz": {"HSE06": -13.2, "DD-PBE0": -15.0, "r²SCAN": -12.8, "PBEsol": -11.7}, "axial_b_MHz": {"HSE06": -0.44, "DD-PBE0": -0.6, "r²SCAN": -0.41, "PBEsol": -1.32}, "principal_values_in_HSE06_MHz": [-14.0, -13.1, -12.3]}, {"nucleus": "⁷³Ge", "count": 1, "place_Å": "3.40 -0.63 -3.39", "from_the_nearest_atom_with_the_most_spin_Å": 2.47, "neighbours": "4 Ge at 2.45 to 2.47 Å", "spin_on_each_atom": {"HSE06": 0.045, "DD-PBE0": 0.036, "r²SCAN": 0.042, "PBEsol": 0.006}, "spin_in_its_sphere_in_HSE06": {"s": 0.002, "p": 0.017, "d": 0.003}, "isotropic_a_MHz": {"HSE06": -6.95, "DD-PBE0": -6.03, "r²SCAN": -8.26, "PBEsol": 0.09}, "axial_b_MHz": {"HSE06": -2.17, "DD-PBE0": -1.58, "r²SCAN": -2.13, "PBEsol": -0.42}, "principal_values_in_HSE06_MHz": [-11.3, -5.23, -4.33], "axis_of_b_in_HSE06": "0.63 -0.47 -0.63"}], "agreement_between_methods": {"about": "Each is against HSE06. The overlap is 1 − Σ|s − s′|/Σ(|s| + |s′|) over all atoms, and is 1 where their spins are the same. The counts and the mean are over the shells above that have a principal value of 5 MHz or more in HSE06, and the mean is of the changes' sizes, in the principal value whose axis lies nearest to that of HSE06's largest.", "DD-PBE0": {"overlap_of_the_atoms'_spins": 0.89, "shells_with_the_same_sign_of_a": "8 of 8", "same_strongest_shell": true, "mean_change_in_the_largest_principal_value_percent": 16}, "r²SCAN": {"overlap_of_the_atoms'_spins": 0.96, "shells_with_the_same_sign_of_a": "8 of 8", "same_strongest_shell": true, "mean_change_in_the_largest_principal_value_percent": 7}, "PBEsol": {"overlap_of_the_atoms'_spins": 0.27, "shells_with_the_same_sign_of_a": "7 of 8", "same_strongest_shell": true, "mean_change_in_the_largest_principal_value_percent": 73}}, "host_crystal": {"space_group": "Fd-3m", "primitive_cell_Å": ["0.0000 2.8289 -2.8289", "-2.8285 -2.8288 0.0000", "0.0000 2.8289 2.8289"], "supercell_matrix": [[3, 6, 3], [3, 0, 3], [3, 0, -3]], "nearest_image_Å": 17}, "run_times": ["a rough start in PBEsol or PBEsol+U, an HSE06 relaxation, and the couplings in HSE06 and then in the three other methods, and in PBEsol on a mesh, in VASP (215 atoms): 30,370 s on 32 vCPUs (AMD EPYC)."]}